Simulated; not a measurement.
{"material": "PbTiO₃/BiScO₃ on PbTiO₃(001)", "family": "junctions of perovskite oxides", "design": {"substrate": "PbTiO3", "face": "001", "first": "PbTiO3", "second": "BiScO3"}, "junction": "PbTiO₃/BiScO₃ on PbTiO₃(001)", "structure": "perovskite", "substrate": "PbTiO₃", "face": "(001)", "method": {"program": "dft", "version": "0.2.0 for most permittivities and relaxations of superlattices", "settings": "PAW at 520 eV. Each layer is relaxed in r²SCAN as a strained bulk crystal. Its band edges are those of a dielectric-dependent hybrid, which is PBE0 with its share of exact exchange set once to the inverse of the layer's electronic permittivity in r²SCAN. r²SCAN adds the shifts from a finer k-mesh and from spin–orbit coupling. The potentials at the atoms of an r²SCAN superlattice line up the two layers, whose middles are held while the interfaces relax, and the barriers are the mean of its two interfaces'."}, "check_against_measurements": {"summary": "The barrier for holes was compared with five measured junctions (Schafranek et al., 2011; Treske et al., 2015; Baniecki et al., 2017; Kim et al., 2019; Hoffmann et al., 2026), which are too few for a verdict. Two of the five are photoemission values that their authors think 0.3 and 0.4 eV too small, and two more junctions were left out since laboratories disagree. Its mean error was 0.58 eV in a value, more than the measured values' mean size of 0.34 eV, and 0.43 eV in a change between two junctions, which beats predicting no change (0.73 eV) only through one of the five. Two barriers calculated as 1.1 eV were measured as 0.16 and 0.30 eV, and one calculated as −0.54 eV as 0.15 eV. HSE06, which hadn't been chosen beforehand, did better on the same five, with 0.37 eV in a value and 0.16 eV in a change. The barrier for electrons did worse than predicting no change, with a mean error of 1.2 eV on six junctions, whose values were derived from valence offsets and gaps, or from tunnelling fits that their authors call underestimates (Kim et al., 2017 and 2019; Cho et al., 2021). Alloys and the gaps are unchecked.", "properties": {"barrier for holes": {"bar": "missed, with too few cases, an error in a change of 0.43 eV, against a bar of 0.35 and 0.73 for predicting no change, and an error in a value of 0.58 eV, against a bar of 0.17", "least_change_taken_as_resolved": "0.75 eV"}}, "failed": {"barrier for electrons": "an error in a change of 0.83 eV, against a bar of 0.13 and 0.27 for predicting no change"}}, "warnings": "An alloy is one small ordered cell, the interfaces are undoped, and the atoms don't vibrate. Whether a layer could be grown, or would relax its strain, separate or take another structure, is untested. Each bulk layer keeps a centre of inversion, so a ferroelectric is calculated unpolarised. The superlattice's free planes can polarise. In five junctions with a titanate, barring their moves in the plane changed the r²SCAN line-up by up to 0.05 eV. Relaxed in the DFT code's r²SCAN, eleven alloys' lattice constants lay from 0.1% below to 0.8% above the interpolated ones, so an alloy's strains can be out by that much. Two B cations in equal amounts are in rock-salt order, whose gap may be far from a random alloy's. The layers share an AO plane at one interface and a BO₂ plane at the other, and the barriers are the mean of the two. Those planes leave no charge even where the cations' valences differ, so any electron gas is left out.", "definitions": "The barrier for electrons is the second layer's conduction edge less the first's, and that for holes is the first's valence edge less the second's. Of the four methods, the last is the result, and the only one that the check against measurements speaks of. The substrate only sets the lattice in the plane. Strain is positive under tension, against a lattice that in an alloy is interpolated linearly between calculated ones.", "barriers_from_the_first_layer_into_the_second_eV": {"r²SCAN": {"electrons": 1.686, "holes": -0.215}, "HSE06": {"electrons": 1.479, "holes": -0.158}, "dielectric-dependent hybrid": {"electrons": 1.617, "holes": -0.019}, "that hybrid with spin–orbit coupling": {"electrons": 1.138, "holes": 0.007}}, "calculated_alignment": "between straddling and staggered, as one barrier is under 0.1 eV", "layers": [{"material": "PbTiO₃", "is_an_ordered_model_of_an_alloy": false, "strains_along_the_cell_vectors_in_the_plane_percent": [0.0, 0.0], "principal_strains_in_the_plane_percent": [-0.0, -0.0], "strain_along_the_growth_percent": -0.04, "mean_bonds_A": {"Ti–O": 1.969}, "mean_B_O_B_angles_degrees": {"in the plane": 175.1, "across the plane": 173.2}, "electronic_permittivity_r2scan": 7.59, "share_of_exact_exchange": 0.132, "orbitals_of_the_edges_r2scan": {"valence": {"O 2p": 0.735, "Pb 6s": 0.264}, "conduction": {"Ti 3d": 0.999}}, "gap_eV": {"r²SCAN": 1.869, "HSE06": 2.681, "dielectric-dependent hybrid": 2.5, "that hybrid with spin–orbit coupling": 2.467}, "structure_before_relaxing_A": {"symbols": ["O", "O", "O", "O", "O", "O", "O", "O", "O", "O", "O", "O", "Ti", "Ti", "Ti", "Ti", "Pb", "Pb", "Pb", "Pb"], "cell": [[5.564, 0.0, 0.0], [0.0, 5.564, 0.0], [0.0, 0.0, 7.869]], "positions": [[1.2519, 1.5301, -0.196717], [4.0339, 1.2519, 0.196717], [1.5301, 4.3121, -0.196717], [4.3121, 4.0339, 0.196717], [0.278211, 0.0, 1.96725], [2.503789, 2.782, 1.96725], [1.2519, 1.5301, 4.131217], [4.0339, 1.2519, 3.737783], [1.5301, 4.3121, 4.131217], [4.3121, 4.0339, 3.737783], [-0.278211, 0.0, 5.90175], [3.060211, 2.782, 5.90175], [0.0, 0.0, 0.0], [2.782, 2.782, 0.0], [0.0, 0.0, 3.9345], [2.782, 2.782, 3.9345], [2.782, 0.0, 1.96725], [0.0, 2.782, 1.96725], [2.782, 0.0, 5.90175], [0.0, 2.782, 5.90175]]}, "structure_after_relaxing_A": {"symbols": ["O", "O", "O", "O", "O", "O", "O", "O", "O", "O", "O", "O", "Ti", "Ti", "Ti", "Ti", "Pb", "Pb", "Pb", "Pb"], "cell": [[5.564, 0.0, 0.0], [0.0, 5.564, 0.0], [0.0, 0.0, 7.865504]], "positions": [[1.386644, 1.395378, 7.780727], [4.168644, 1.386622, 0.084777], [1.395356, 4.177378, 7.780727], [4.177356, 4.168622, 0.084777], [0.11745, 0.000307, 1.966376], [2.66455, 2.782307, 1.966376], [1.386644, 1.395378, 4.017528], [4.168644, 1.386622, 3.847975], [1.395356, 4.177378, 4.017528], [4.177356, 4.168622, 3.847975], [5.44655, -0.000307, 5.899128], [2.89945, 2.781693, 5.899128], [-0.0, 0.0, 0.0], [2.782, 2.782, 0.0], [-0.0, 0.0, 3.932752], [2.782, 2.782, 3.932752], [2.786169, -0.000458, 1.966376], [-0.004169, 2.781542, 1.966376], [2.777831, 0.000458, 5.899128], [0.004169, 2.782458, 5.899128]]}}, {"material": "BiScO₃", "is_an_ordered_model_of_an_alloy": false, "strains_along_the_cell_vectors_in_the_plane_percent": [-2.33, -2.33], "principal_strains_in_the_plane_percent": [-2.33, -2.33], "strain_along_the_growth_percent": 2.07, "mean_bonds_A": {"Sc–O": 2.101}, "mean_B_O_B_angles_degrees": {"in the plane": 142.7, "across the plane": 145.7}, "electronic_permittivity_r2scan": 6.05, "share_of_exact_exchange": 0.165, "orbitals_of_the_edges_r2scan": {"valence": {"O 2p": 0.759, "Sc 3d": 0.027, "Bi 6s": 0.194, "Bi 6p": 0.011}, "conduction": {"O 2s": 0.128, "O 2p": 0.108, "Sc 3s": 0.006, "Sc 4s": 0.011, "Sc 3d": 0.248, "Bi 6p": 0.499}}, "gap_eV": {"r²SCAN": 3.34, "HSE06": 4.002, "dielectric-dependent hybrid": 4.099, "that hybrid with spin–orbit coupling": 3.612}, "structure_before_relaxing_A": {"symbols": ["O", "O", "O", "O", "O", "O", "O", "O", "O", "O", "O", "O", "Sc", "Sc", "Sc", "Sc", "Bi", "Bi", "Bi", "Bi"], "cell": [[5.564, 0.0, 0.0], [0.0, 5.564, 0.0], [0.0, 0.0, 8.172009]], "positions": [[1.2519, 1.5301, -0.204295], [4.0339, 1.2519, 0.204295], [1.5301, 4.3121, -0.204295], [4.3121, 4.0339, 0.204295], [0.278208, 0.0, 2.043002], [2.503792, 2.782, 2.043002], [1.2519, 1.5301, 4.290299], [4.0339, 1.2519, 3.88171], [1.5301, 4.3121, 4.290299], [4.3121, 4.0339, 3.88171], [-0.278208, 0.0, 6.129007], [3.060208, 2.782, 6.129007], [0.0, 0.0, 0.0], [2.782, 2.782, 0.0], [0.0, 0.0, 4.086004], [2.782, 2.782, 4.086004], [2.782, 0.0, 2.043002], [0.0, 2.782, 2.043002], [2.782, 0.0, 6.129007], [0.0, 2.782, 6.129007]]}, "structure_after_relaxing_A": {"symbols": ["O", "O", "O", "O", "O", "O", "O", "O", "O", "O", "O", "O", "Sc", "Sc", "Sc", "Sc", "Bi", "Bi", "Bi", "Bi"], "cell": [[5.564, 0.0, 0.0], [0.0, 5.564, 0.0], [0.0, 0.0, 8.223875]], "positions": [[1.043453, 1.720369, 7.764712], [3.825453, 1.061631, 0.459163], [1.738547, 4.502369, 7.764712], [4.520547, 3.843631, 0.459163], [0.615737, 0.153954, 2.055969], [2.166263, 2.935954, 2.055969], [1.043453, 1.720369, 4.5711], [3.825453, 1.061631, 3.652774], [1.738547, 4.502369, 4.5711], [4.520547, 3.843631, 3.652774], [4.948263, -0.153954, 6.167906], [3.397737, 2.628046, 6.167906], [0.0, -0.0, 0.0], [2.782, 2.782, 0.0], [-0.0, -0.0, 4.111937], [2.782, 2.782, 4.111937], [2.838111, -0.204185, 2.055969], [-0.056111, 2.577815, 2.055969], [2.725889, 0.204185, 6.167906], [0.056111, 2.986185, 6.167906]]}}], "superlattice": {"thicknesses_A": {"BiScO₃": 22.6, "PbTiO₃": 25.6}, "atoms_held": [1, 3, 6, 8, 11, 14, 17, 20, 23, 26, 29, 31, 34, 36, 39, 42, 45, 48, 51, 53, 56, 59, 63, 66, 70, 73, 76, 79, 82, 85, 89, 92, 95, 98, 102, 105, 108, 111, 115, 118], "structure_before_relaxing_A": {"symbols": ["O", "O", "O", "O", "O", "O", "O", "O", "O", "O", "O", "O", "O", "O", "O", "O", "O", "O", "O", "O", "O", "O", "O", "O", "O", "O", "O", "O", "O", "O", "O", "O", "O", "Sc", "Sc", "Sc", "Sc", "Sc", "Sc", "Sc", "Sc", "Sc", "Sc", "Sc", "Bi", "Bi", "Bi", "Bi", "Bi", "Bi", "Bi", "Bi", "Bi", "Bi", "Bi", "O", "O", "O", "O", "O", "O", "O", "O", "O", "O", "O", "O", "O", "O", "O", "O", "O", "O", "O", "O", "O", "O", "O", "O", "O", "O", "O", "O", "O", "O", "O", "O", "O", "O", "O", "O", "O", "O", "O", "Ti", "Ti", "Ti", "Ti", "Ti", "Ti", "Ti", "Ti", "Ti", "Ti", "Ti", "Ti", "Ti", "Pb", "Pb", "Pb", "Pb", "Pb", "Pb", "Pb", "Pb", "Pb", "Pb", "Pb", "Pb", "Pb"], "cell": [[5.564, 0.0, 0.0], [0.0, 5.564, 0.0], [0.0, 0.0, 48.178544]], "positions": [[1.043453, 1.720369, 47.719381], [1.043453, 1.720369, 7.764712], [1.043453, 1.720369, 15.988587], [3.825453, 1.061631, 8.683038], [3.825453, 1.061631, 16.906913], [1.738547, 4.502369, 47.719381], [1.738547, 4.502369, 7.764712], [1.738547, 4.502369, 15.988587], [4.520547, 3.843631, 8.683038], [4.520547, 3.843631, 16.906913], [0.615737, 0.153954, 2.055969], [0.615737, 0.153954, 10.279844], [0.615737, 0.153954, 18.503719], [2.166263, 2.935954, 2.055969], [2.166263, 2.935954, 10.279844], [2.166263, 2.935954, 18.503719], [1.043453, 1.720369, 4.5711], [1.043453, 1.720369, 12.794975], [1.043453, 1.720369, 21.01885], [3.825453, 1.061631, 3.652774], [3.825453, 1.061631, 11.876649], [3.825453, 1.061631, 20.100524], [1.738547, 4.502369, 4.5711], [1.738547, 4.502369, 12.794975], [1.738547, 4.502369, 21.01885], [4.520547, 3.843631, 3.652774], [4.520547, 3.843631, 11.876649], [4.520547, 3.843631, 20.100524], [4.948263, 5.410046, 6.167906], [4.948263, 5.410046, 14.391781], [3.397737, 2.628046, 6.167906], [3.397737, 2.628046, 14.391781], [3.397737, 2.628046, 22.615656], [0.0, 0.0, 0.0], [0.0, 0.0, 8.223875], [0.0, 0.0, 16.44775], [2.782, 2.782, 8.223875], [2.782, 2.782, 16.44775], [0.0, 0.0, 4.111937], [0.0, 0.0, 12.335812], [0.0, 0.0, 20.559687], [2.782, 2.782, 4.111937], [2.782, 2.782, 12.335812], [2.782, 2.782, 20.559687], [2.838111, 5.359815, 2.055969], [2.838111, 5.359815, 10.279844], [2.838111, 5.359815, 18.503719], [5.507889, 2.577815, 2.055969], [5.507889, 2.577815, 10.279844], [5.507889, 2.577815, 18.503719], [2.725889, 0.204185, 6.167906], [2.725889, 0.204185, 14.391781], [0.056111, 2.986185, 6.167906], [0.056111, 2.986185, 14.391781], [0.056111, 2.986185, 22.615656], [1.386644, 1.395378, 24.497255], [1.386644, 1.395378, 32.362759], [1.386644, 1.395378, 40.228263], [4.168644, 1.386622, 24.666809], [4.168644, 1.386622, 32.532313], [4.168644, 1.386622, 40.397817], [4.168644, 1.386622, 0.084777], [1.395356, 4.177378, 24.497255], [1.395356, 4.177378, 32.362759], [1.395356, 4.177378, 40.228263], [4.177356, 4.168622, 24.666809], [4.177356, 4.168622, 32.532313], [4.177356, 4.168622, 40.397817], [4.177356, 4.168622, 0.084777], [0.11745, 0.000307, 26.548408], [0.11745, 0.000307, 34.413912], [0.11745, 0.000307, 42.279416], [2.66455, 2.782307, 26.548408], [2.66455, 2.782307, 34.413912], [2.66455, 2.782307, 42.279416], [1.386644, 1.395378, 28.59956], [1.386644, 1.395378, 36.465064], [1.386644, 1.395378, 44.330568], [4.168644, 1.386622, 28.430007], [4.168644, 1.386622, 36.295511], [4.168644, 1.386622, 44.161015], [1.395356, 4.177378, 28.59956], [1.395356, 4.177378, 36.465064], [1.395356, 4.177378, 44.330568], [4.177356, 4.168622, 28.430007], [4.177356, 4.168622, 36.295511], [4.177356, 4.168622, 44.161015], [5.44655, 5.563693, 22.615656], [5.44655, 5.563693, 30.48116], [5.44655, 5.563693, 38.346664], [5.44655, 5.563693, 46.212168], [2.89945, 2.781693, 30.48116], [2.89945, 2.781693, 38.346664], [2.89945, 2.781693, 46.212168], [0.0, 0.0, 24.582032], [0.0, 0.0, 32.447536], [0.0, 0.0, 40.31304], [2.782, 2.782, 24.582032], [2.782, 2.782, 32.447536], [2.782, 2.782, 40.31304], [2.782, 2.782, 0.0], [0.0, 0.0, 28.514784], [0.0, 0.0, 36.380288], [0.0, 0.0, 44.245792], [2.782, 2.782, 28.514784], [2.782, 2.782, 36.380288], [2.782, 2.782, 44.245792], [2.786169, 5.563542, 26.548408], [2.786169, 5.563542, 34.413912], [2.786169, 5.563542, 42.279416], [5.559831, 2.781542, 26.548408], [5.559831, 2.781542, 34.413912], [5.559831, 2.781542, 42.279416], [2.777831, 0.000458, 22.615656], [2.777831, 0.000458, 30.48116], [2.777831, 0.000458, 38.346664], [2.777831, 0.000458, 46.212168], [0.004169, 2.782458, 30.48116], [0.004169, 2.782458, 38.346664], [0.004169, 2.782458, 46.212168]]}, "structure_after_relaxing_A": {"symbols": ["O", "O", "O", "O", "O", "O", "O", "O", "O", "O", "O", "O", "O", "O", "O", "O", "O", "O", "O", "O", "O", "O", "O", "O", "O", "O", "O", "O", "O", "O", "O", "O", "O", "Sc", "Sc", "Sc", "Sc", "Sc", "Sc", "Sc", "Sc", "Sc", "Sc", "Sc", "Bi", "Bi", "Bi", "Bi", "Bi", "Bi", "Bi", "Bi", "Bi", "Bi", "Bi", "O", "O", "O", "O", "O", "O", "O", "O", "O", "O", "O", "O", "O", "O", "O", "O", "O", "O", "O", "O", "O", "O", "O", "O", "O", "O", "O", "O", "O", "O", "O", "O", "O", "O", "O", "O", "O", "O", "O", "Ti", "Ti", "Ti", "Ti", "Ti", "Ti", "Ti", "Ti", "Ti", "Ti", "Ti", "Ti", "Ti", "Pb", "Pb", "Pb", "Pb", "Pb", "Pb", "Pb", "Pb", "Pb", "Pb", "Pb", "Pb", "Pb"], "cell": [[5.564, 0.0, 0.0], [0.0, 5.564, 0.0], [0.0, 0.0, 48.178544]], "positions": [[1.177876, 1.707156, 48.085235], [1.043453, 1.720369, 7.764712], [1.04327, 1.729236, 15.988288], [3.825453, 1.061631, 8.683038], [3.857097, 1.09319, 16.928098], [1.771078, 4.44276, 48.124455], [1.738547, 4.502369, 7.764712], [1.742694, 4.516167, 15.989467], [4.520547, 3.843631, 8.683038], [4.533874, 3.847519, 16.898307], [0.561605, 0.134149, 2.116838], [0.615737, 0.153954, 10.279844], [0.588312, 0.242358, 18.466589], [2.259367, 2.948208, 2.070629], [2.166263, 2.935954, 10.279844], [2.174848, 2.885657, 18.4653], [1.067536, 1.713506, 4.588786], [1.043453, 1.720369, 12.794975], [0.989643, 1.778941, 20.941218], [3.911655, 1.122717, 3.621011], [3.825453, 1.061631, 11.876649], [3.841338, 1.077812, 20.066637], [1.773534, 4.516675, 4.540118], [1.738547, 4.502369, 12.794975], [1.783419, 4.569967, 20.676281], [4.520366, 3.84482, 3.688508], [4.520547, 3.843631, 11.876649], [4.580087, 3.780958, 20.434223], [4.946948, 5.411456, 6.184151], [4.948263, 5.410046, 14.391781], [3.404388, 2.62578, 6.18513], [3.397737, 2.628046, 14.391781], [3.159738, 2.72478, 22.621186], [0.020754, -0.066214, 0.08827], [0.0, 0.0, 8.223875], [-0.023071, 0.001876, 16.415961], [2.782, 2.782, 8.223875], [2.797358, 2.790645, 16.438236], [-0.015263, -0.00476, 4.137617], [0.0, 0.0, 12.335812], [0.036644, 0.031901, 20.531722], [2.805005, 2.762361, 4.134609], [2.782, 2.782, 12.335812], [2.698839, 2.773678, 20.520471], [2.763479, 5.264708, 2.025564], [2.838111, 5.359815, 10.279844], [2.776058, 5.372573, 18.531259], [5.446756, 2.532536, 2.086148], [5.507889, 2.577815, 10.279844], [5.510351, 2.535001, 18.506986], [2.719316, 0.194212, 6.171905], [2.725889, 0.204185, 14.391781], [0.056278, 2.976786, 6.165951], [0.056111, 2.986185, 14.391781], [-0.188104, 3.074563, 22.486868], [1.385895, 1.368242, 24.438992], [1.386644, 1.395378, 32.362759], [1.375961, 1.469512, 40.223186], [4.16539, 1.292678, 24.709841], [4.168644, 1.386622, 32.532313], [4.182268, 1.453362, 40.388377], [3.906324, 1.237507, 0.440926], [1.472812, 4.149972, 24.440404], [1.395356, 4.177378, 32.362759], [1.41838, 4.252816, 40.229794], [4.262779, 4.050202, 24.723158], [4.177356, 4.168622, 32.532313], [4.170623, 4.23164, 40.387072], [4.370653, 3.8949, 0.492283], [0.170611, -0.106466, 26.549828], [0.11745, 0.000307, 34.413912], [0.129422, 0.110376, 42.275827], [2.678719, 2.678498, 26.548463], [2.66455, 2.782307, 34.413912], [2.669722, 2.883967, 42.288664], [1.426187, 1.30943, 28.605903], [1.386644, 1.395378, 36.465064], [1.383922, 1.490656, 44.347018], [4.172542, 1.309323, 28.437325], [4.168644, 1.386622, 36.295511], [4.199939, 1.487703, 44.145349], [1.397404, 4.100723, 28.614766], [1.395356, 4.177378, 36.465064], [1.423759, 4.265501, 44.35317], [4.208906, 4.088641, 28.431274], [4.177356, 4.168622, 36.295511], [4.158532, 4.252431, 44.154118], [5.366115, 5.36599, 22.640625], [5.458171, 5.490849, 30.481571], [5.44655, 5.563693, 38.346664], [5.404552, 5.679158, 46.181135], [2.910385, 2.710325, 30.482176], [2.89945, 2.781693, 38.346664], [2.979451, 2.857253, 46.276375], [-0.013035, 0.128227, 24.59095], [0.0, 0.0, 32.447536], [-0.007285, -0.09269, 40.31183], [2.785172, 2.893602, 24.593029], [2.782, 2.782, 32.447536], [2.782136, 2.690833, 40.304655], [2.706982, 2.715586, 0.06834], [0.005717, 0.109615, 28.518446], [0.0, 0.0, 36.380288], [-0.01897, -0.108824, 44.264524], [2.782276, 2.892281, 28.521095], [2.782, 2.782, 36.380288], [2.789607, 2.681059, 44.24898], [2.760007, 5.764729, 26.55742], [2.786169, 5.563542, 34.413912], [2.751072, 5.356266, 42.270816], [5.539317, 2.983312, 26.54349], [5.559831, 2.781542, 34.413912], [5.563048, 2.570114, 42.269085], [2.68885, 0.14356, 22.593363], [2.775665, 0.150917, 30.490732], [2.777831, 0.000458, 38.346664], [2.754619, -0.160062, 46.182475], [-0.00723, 2.934519, 30.487658], [0.004169, 2.782458, 38.346664], [-0.022139, 2.60563, 46.171796]]}}, "run_times": ["r²SCAN relaxation of a strained layer in the DFT code, 4 runs (20 atoms): 33 to 79 s each on 16 vCPUs (AMD EPYC, Intel Xeon).", "r²SCAN bands and permittivity of a strained layer in the DFT code, 2 runs (20 atoms): 102 to 109 s each on 16 vCPUs (Intel Xeon).", "r²SCAN, HSE06, dielectric-dependent hybrid and spin–orbit levels of a strained layer in the DFT code, 2 runs (20 atoms): 115 to 224 s each on 16 vCPUs (AMD EPYC, Intel Xeon).", "r²SCAN relaxation of the superlattice (120 atoms): 358 s on 16 vCPUs (AMD EPYC)."]}